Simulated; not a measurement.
{"compound": "Mg(C7H17N)(C5H5)2", "formula": "C17H27MgN", "g_per_mol": 269.7, "ligands_with_charges_guessed_from_their_bond_lengths": {"C7H17N": "CC(C)C(N)C(C)C, bound by 1 N", "C5H5": "c1cc[cH-]c1, bound 1 by 3 C, 1 by 5 C"}, "crystal": "The start is a measured structure (at 295 K, Aibing Xia et al., 2002, doi:10.1021/ja026199s; COD 4115158). As it's used here, it's in C2/c and is made of molecules, with 4 C17H27MgN in a primitive cell.", "method": "Plane-wave PAW DFT in VASP 6.6.1, at 520 eV, without spin–orbit coupling. rev-vdW-DF2 relaxed the crystal, with its cell and in its starting symmetry unless a mode at Γ proved clearly unstable, and the free molecule. r²SCAN-D4, r²SCAN+rVV10 and, in all but the dearest crystals, PBE0-D4 are single points on those structures. The compound is taken to stay this crystal and to evaporate whole: melting, other crystal forms, the loss of a ligand and decomposition weren't calculated, so a value doesn't show that it can be sublimed. Each molecule is in a cube that keeps it over 9 Å from its images, with a dipole correction. The crystal's k-mesh is 2×2×1 for its energies, in a primitive cell of 9.8×10.0×18.8 Å, and repeats over at least 10.5 Å for its relaxation. PBE0's exact exchange is cut off at 7 Å in both phases. No larger or smaller molecule was tried in the vapour. Its vibrations weren't calculated, so it has no vapour pressure, and the crystal's stability is untested.", "known_errors": ["In a check against measurements, rev-vdW-DF2 met our marks for enthalpies and temperatures, but missed our mark for changes between like compounds. They're mostly halides, carbonyls, cyclopentadienyls and β-diketonates, with no amide or alkoxide. Some vibrations, single points and gases' shapes were redone after its first scores.", "On 69 measured crystals the enthalpy's mean error was 13% in rev-vdW-DF2, 13% in r²SCAN-D4, 19% in r²SCAN+rVV10 and 11% in PBE0-D4, with biases of +8%, +3%, +17% and +3%. Part of that is the measurements', as two of one compound differ by 13% on average, in the 39 that have several. In rev-vdW-DF2 the change between 92 like pairs was off by 14 kJ/mol (81% of its mean size), with the right sign in 40 of the 53 changes of 10 kJ/mol or more.", "On 29, the kelvins at which a measured pressure is reached were off by 8%, 12%, 8% and 12%, in that order of methods, and the pressures by a mean 1.0, 1.6, 1.0 and 1.7 powers of ten. For the 16 metal-organics, hypothetical packings included, log10 of the calculated pressure over the measured one averaged +1.2, +1.9, +0.1 and +2.4, and 9 M(acac)3's entropies of sublimation were 12 to 20% too high, which r²SCAN+rVV10's high enthalpies offset.", "Hypothetical packings were off by 24% in 25 enthalpies and 15% in 6 temperatures, in rev-vdW-DF2. The worst temperature, ZrBr4's, was off by -44%.", "A second DFT program, our DFT code, repeated 44 early crystals' static energies on the same structures. It differed by a mean 1.5% in r²SCAN+rVV10, but was always lower in rev-vdW-DF2: by 4 to 7% for compounds with carbon, and by up to 18% for halides.", "In small crystals, 680 eV (six tested) or finer grids (five) moved the static energies by 0.6% at most. Another 3 Å on the least vacuum and the mesh's least repeat (eleven) moved them by up to 0.3%, or 2% in SbI3. A larger cell for the vibrations moved six crystals' entropies by up to 1.6%, and their lowest optical modes by up to 7%, but in 39 whose first cell had forces of over 0.04 eV/Å it moved the entropy by up to 6%, and in 17 of those a low mode by 10 to 58%. ", "For a random 30 early molecules of over 35 atoms, a longer search of the gas's shapes, from another seed, gained at most 0.6 kJ/mol (0.3% of the static energy). "], "spin": {"net_unpaired_electrons": "0", "about": "No other spin of the crystal's own molecule was calculated."}, "sublimation": [{"change": "Mg(C7H17N)(C5H5)2, crystal → Mg(C7H17N)(C5H5)2, gas", "static_energy_kJ_per_mol": {"rev-vdW-DF2": 133.0, "r²SCAN-D4": 118.6, "r²SCAN+rVV10": 134.9, "PBE0-D4": 115.2, "range": "19.7 kJ/mol, 16% of their mean size"}, "enthalpy_at_298_K_kJ_per_mol_guessed_as_2RT_less": {"rev-vdW-DF2": 128.0, "r²SCAN-D4": 113.6, "r²SCAN+rVV10": 129.9, "PBE0-D4": 110.2, "range": "19.7 kJ/mol, 16% of their mean size"}}], "parts_of_the_first_static_energy_kJ_per_mol": {"parting_the_rigid_molecules_in_rev-vdW-DF2": 141.6, "their_relaxing_in_the_gas_in_rev-vdW-DF2": -8.6, "the_D4_term_of_r²SCAN-D4": 68.1, "the_D4_term_of_PBE0-D4": 109.9}, "in_rev-vdW-DF2": {"mean_bonds_Å": {"measured": {"Mg–C": 2.417, "Mg–N": 2.112}, "relaxed_crystal": {"Mg–C": 2.435, "Mg–N": 2.125}, "gas": {"Mg–C": 2.449, "Mg–N": 2.127}}, "crystal": {"density_g_per_cm3": 1.114, "short_contacts_between_molecules_Å": {"C···H": 2.29, "H···H": 2.16, "N···C": 3.26, "Mg···C": 3.83}, "space_group": "C2/c", "hall_symbol": "-C 2yc", "cell_Å_and_degrees": [17.556, 9.781, 18.765, 90.0, 93.099, 90.0], "fractional_sites": "Mg 0.6715 0.0220 0.3520; N 0.7922 0.0317 0.3487; C 0.7291 0.8213 0.2357; C 0.6989 0.9425 0.2044; C 0.8510 0.8863 0.5313; C 0.8571 0.7553 0.4162; C 0.9534 0.9961 0.3313; C 0.9427 0.2014 0.4100; C 0.8247 0.8813 0.4522; C 0.9268 0.0475 0.4031; C 0.8414 0.0184 0.4155; C 0.6762 0.7699 0.2835; C 0.6267 0.9672 0.2323; C 0.6118 0.8582 0.2810; C 0.5885 0.0334 0.4495; C 0.5554 0.1171 0.3943; C 0.6598 0.0927 0.4727; C 0.6062 0.2274 0.3828; C 0.6706 0.2126 0.4316; H 0.7856 0.7792 0.2276; H 0.7264 0.0071 0.1660; H 0.9130 0.9024 0.5381; H 0.8380 0.7893 0.5580; H 0.8231 0.9701 0.5594; H 0.9199 0.7539 0.4217; H 0.8366 0.6614 0.4414; H 0.8395 0.7493 0.3589; H 0.9414 0.8870 0.3214; H 0.9272 0.0562 0.2867; H 0.5156 0.5104 0.3298; H 0.5018 0.7251 0.3972; H 0.9048 0.2608 0.3726; H 0.9339 0.2384 0.4644; H 0.7616 0.8710 0.4496; H 0.9608 0.9941 0.4460; H 0.8222 0.0995 0.4514; H 0.6829 0.6777 0.3159; H 0.5865 0.0475 0.2154; H 0.5580 0.8402 0.3059; H 0.5628 0.9422 0.4714; H 0.5013 0.0977 0.3651; H 0.6979 0.0550 0.5161; H 0.5969 0.3098 0.3442; H 0.7205 0.2791 0.4353; H 0.8036 0.1242 0.3246; H 0.8068 0.9586 0.3124"}, "gas": {"Mg(C7H17N)(C5H5)2": {"search": "The learned potential OrbMol-v2 relaxed 56 shaken starts, with any groups turned, and no other isomer tried. DFT relaxed the shape that it has in the crystal's start, and the potential's lowest. The second ended lower, by 2.9 kJ/mol. One ring was then turned halfway to its next atom and it was relaxed again, which gained under 0.3 kJ/mol, if anything.", "ligand_atoms_at_bonding_distance": "Mg has 7 C and 1 N", "dipole_D": 5.02, "structure_Å": "Mg -0.243 0.935 -0.953; N 0.692 -0.390 0.424; C -0.472 -1.716 -2.394; C 0.908 -1.978 -2.252; C -2.144 -1.208 0.882; C -1.422 -2.289 3.020; C 2.053 -2.477 2.219; C 2.369 -0.068 2.908; C -0.949 -1.785 1.651; C 1.355 -1.201 2.703; C 0.194 -0.757 1.782; C -0.631 -0.375 -2.830; C 1.622 -0.806 -2.590; C 0.689 0.195 -2.957; C 0.066 2.929 0.346; C -1.243 2.444 0.605; C 0.138 3.289 -1.029; C -1.982 2.499 -0.611; C -1.129 3.031 -1.618; H -1.281 -2.426 -2.221; H 1.348 -2.926 -1.940; H -2.951 -1.954 0.818; H -1.888 -0.938 -0.154; H -2.547 -0.319 1.393; H -0.653 -2.867 3.552; H -1.721 -1.446 3.665; H -2.300 -2.940 2.898; H 1.360 -3.329 2.147; H 2.512 -2.333 1.227; H 2.858 -2.761 2.913; H 3.097 -0.340 3.687; H 2.956 0.142 1.996; H 1.874 0.866 3.217; H -0.561 -2.649 1.076; H 0.906 -1.403 3.690; H -0.235 0.163 2.226; H -1.556 0.076 -3.193; H 2.706 -0.692 -2.593; H 0.926 1.155 -3.416; H 0.869 3.029 1.076; H -1.626 2.114 1.570; H 1.006 3.707 -1.536; H -3.027 2.219 -0.739; H -1.398 3.202 -2.659; H 1.630 0.016 0.521; H 0.825 -1.235 -0.159"}}}, "run_times": ["r²SCAN single point on a molecule, to choose its spin, in VASP (46 atoms): 63 s on 16 vCPUs (AMD EPYC).", "rev-vdW-DF2 relaxation of a crystal and its cell in VASP, 2 runs (184 atoms): 2,792 to 10,930 s each on 16 vCPUs (AMD EPYC).", "single points on a crystal, up to r²SCAN+rVV10, in VASP (184 atoms): 1,509 s on 16 vCPUs (AMD EPYC).", "single points on a crystal, up to PBE0, in VASP (184 atoms): 14,335 s on 16 vCPUs (Intel Xeon).", "rev-vdW-DF2 single point on a molecule in its crystal's shape, in VASP (46 atoms): 119 s on 16 vCPUs (Intel Xeon).", "a search of a molecule's shapes, with the learned potential OrbMol-v2 (46 atoms): 258 s on 8 vCPUs (Intel Xeon).", "rev-vdW-DF2 relaxation of a molecule in VASP, 3 runs (46 atoms): 694 to 1,988 s each on 16 vCPUs (AMD EPYC).", "single points on a molecule, up to r²SCAN+rVV10, in VASP (46 atoms): 363 s on 16 vCPUs (AMD EPYC).", "single points on a molecule, up to PBE0, in VASP (46 atoms): 510 s on 16 vCPUs (AMD EPYC)."]}